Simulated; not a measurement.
{"formula": "Cd4SeS3", "space_group": "R3m", "property": "point defect", "of": {"defect": "S on Se's site"}, "method": {"name": "DD-RSH-CAM supercell at one k-point, with the atoms held where r²SCAN+rVV10 left them after a search in PBEsol, and corrected for its size", "program": "VASP 6.6.1, with our DFT code for the band gap and the permittivities, and pydefect 0.10.1 for the correction", "known_error": "This sort of defect wasn't checked systematically, but donors' levels deeper than 0.1 eV were 0.4 eV from measured ones on average, and anion vacancies' 0.2 eV."}, "notes": ["Charges from +2 to −2 were calculated, in a supercell of 56 atoms whose images lie 11.1 Å apart. There, at one mean-value k-point, away from Γ, VASP relaxed 15 defect structures with PBEsol, and then, with r²SCAN+rVV10, the best at each charge that the defect held. A relaxation stops, often at its first step in the second functional, once it is predicted to gain under 4 meV more in the first or 8 meV in the second, and that gain is counted. One that runs out of steps may have up to 50 meV left. The size correction (after Kumagai and Oba) uses a static permittivity of 9.2.", "An electron that might trap itself beside it wasn't sought. Only the nearest neighbours are listed, so longer bonds may be left out.", "The remaining notes are on the crystal's structure and ground state.", "The gap in r²SCAN+rVV10 is typically 20 to 30% too narrow, by our tests."], "caution": "The crystal's structure or ground state is in some doubt; see the notes after the results.", "structure": {"cell": {"a": 4.179, "c": 40.993}, "sites": [["Cd", "3a", 0, 0, 0], ["Cd", "3a", 0, 0, 0.2447], ["Cd", "3a", 0, 0, 0.4964], ["Cd", "3a", 0, 0, 0.7481], ["Se", "3a", 0, 0, 0.3091], ["S", "3a", 0, 0, 0.0617], ["S", "3a", 0, 0, 0.5582], ["S", "3a", 0, 0, 0.8099]], "relaxed_in": "r²SCAN+rVV10", "starting_structure": "a calculated one from the Alexandria database"}, "values": {"host_band_gap_eV": 2.22, "stable_charges": [0], "transition_levels": []}, "ground_state": {"method": "r²SCAN+rVV10", "program": "our DFT code", "energy_above_hull_meV_per_atom": 7, "magnetic_order": "none"}, "notes_on_the_results": {"notes": ["VASP then ran DD-RSH-CAM on two of the defect's structures and on the perfect cell, with the atoms held. Those are the states that were stable in r²SCAN or might become so, and the hybrid hasn't tested any other charge. The valence-band top is the perfect cell's highest level, moved by r²SCAN's step from its k-point to the true top, and the gap of 2.2 eV is DD-RSH-CAM's by our DFT code. DD-RSH-CAM's share of exact exchange falls from 100% at short range to 17% at long range, which is the inverse of the crystal's electronic permittivity, and is half way between at 0.4 Å.", "The defect is neutral at every Fermi level, with no level found in the gap. No positive state was found to be stable in the gap (though the crossing (+1/0) lies only 0.05 eV inside the valence band). No negative state was found to be stable in the gap.", "Counting from the valence-band top, the study from r²SCAN+rVV10's energies, in HSE06's gap of 1.7 eV, has no level in the gap.", "At a charge of 0, it has 4 Cd at 2.52 to 2.55 Å, where Se had 4 Cd at 2.61 to 2.64 Å.", "The remaining notes are on the crystal's structure and ground state.", "Another structure of this formula, one from Alexandria in space group Pmn2_1, lies 5 meV per atom below the crystal."]}, "run_times": {"this_property": ["Our DFT code, r²SCAN DFPT permittivity and Born charges with their ground state (8 atoms, 128 k-points, 432-point k-mesh for the density and further k-points of its own for the field's response): 58 s on 16 vCPUs (AMD EPYC).", "Our DFT code, RPA@r²SCAN dielectric matrix at one q-point with its ground state (8 atoms, 4 k-points, 862 empty bands, 150 eV screening cutoff): 16 s on 16 vCPUs (AMD EPYC).", "Our DFT code, DD-RSH-CAM single point (8 atoms, 100 k-points): 56 s on 16 vCPUs (AMD EPYC).", "Our DFT code, r²SCAN single point, 2 runs (8 atoms): 6 s (64 k-points) and 13 s (196 k-points) on 4 vCPUs (AMD EPYC).", "Our DFT code, r²SCAN single point with band energies, 3 runs (8 atoms): from 8 s (64 k-points, bands at 7 k-points) to 15 s (64 k-points, bands at 41 k-points) on 4 vCPUs (AMD EPYC), summing to 33 s.", "Our DFT code, HSE06 single point (8 atoms, 100 k-points): 40 s on 16 vCPUs (AMD EPYC).", "Our DFT code, r²SCAN DFPT Γ-point phonons, permittivity and Born charges with their ground state (8 atoms, 128 k-points, 432-point k-mesh for the density and further k-points of its own for the field's response): 83 s on 16 vCPUs (AMD EPYC).", "pydefect, finite-size charge corrections, 16 runs: 2 to 3 s each on 4 vCPUs, summing to 37 s.", "Its runs, timed or not, include those on the perfect crystal, and the semilocal search for the defect's structures."]}}